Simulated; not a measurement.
{"formula": "TiAg3Au12", "space_group": "P4/mmm", "property": "electric field gradients and quadrupole couplings", "method": {"name": "r²SCAN", "program": "dft", "known_error": "These runs use the DFT code's usual PAW data, as the ground state did."}, "notes": ["The gradients are for atoms at rest. Vzz is the tensor's principal value of largest size. A coupling is the size of eQVzz/h, for the isotope's tabulated quadrupole moment Q (Stone, IAEA, INDC(NDS)-0833, 2021). A site's number counts its element's sites in the structure's order.", "Spin–orbit coupling is left out, which can move the gradients at and beside Au. In our tests it moved some heavy elements' by next to nothing, and Bi's in Bi₂Se₃ by over half.", "The gradients are those of the magnetic state, whose order, uneven filling of the orbitals or slight distortion can give a site a gradient or an asymmetry that the structure's symmetry forbids. Where it makes a site's atoms differ, the largest is given. An NQR line leaves out the hyperfine field of that order, which would split it.", "The remaining notes are on the crystal's structure and ground state.", "r²SCAN can give a metal moments that are too large, or that the real one lacks, and can choose the wrong order."], "caution": "Some of these results are doubtful; see the notes after them.", "values": {"sites": {"Ti": {"Vzz_1e21_V_per_m2": 1.63, "asymmetry": 0.0, "isotope": "49Ti", "quadrupole_coupling_size_MHz": 9.76, "highest_NQR_line_MHz": 2.09}, "Ag1": {"Vzz_1e21_V_per_m2": null}, "Ag2": {"Vzz_1e21_V_per_m2": null}, "Au1": {"Vzz_1e21_V_per_m2": -0.72, "asymmetry": 0.0, "Vzz_axis": "along c", "isotope": "197Au", "quadrupole_coupling_size_MHz": 9.52, "highest_NQR_line_MHz": 4.76}, "Au2": {"Vzz_1e21_V_per_m2": -3.15, "asymmetry": 0.0, "Vzz_axis": "along c", "isotope": "197Au", "quadrupole_coupling_size_MHz": 41.6, "highest_NQR_line_MHz": 20.8}, "Au3": {"Vzz_1e21_V_per_m2": -2.97, "asymmetry": 0.0, "Vzz_axis": "along c", "isotope": "197Au", "quadrupole_coupling_size_MHz": 39.2, "highest_NQR_line_MHz": 19.6}, "Au4": {"Vzz_1e21_V_per_m2": -4.78, "asymmetry": 0.46, "Vzz_axis": "at right angles to c", "isotope": "197Au", "quadrupole_coupling_size_MHz": 63.2, "highest_NQR_line_MHz": 32.7}, "Au5": {"Vzz_1e21_V_per_m2": -3.46, "asymmetry": 0.07, "Vzz_axis": "at right angles to c", "isotope": "197Au", "quadrupole_coupling_size_MHz": 45.7, "highest_NQR_line_MHz": 22.9}}}, "structure": {"cell": {"a": 4.112, "c": 16.455}, "sites": [["Ti", "1a", 0, 0, 0], ["Ag", "1b", 0, 0, 0.5], ["Ag", "2g", 0, 0, 0.2496], ["Au", "1c", 0.5, 0.5, 0], ["Au", "1d", 0.5, 0.5, 0.5], ["Au", "2h", 0.5, 0.5, 0.2492], ["Au", "4i", 0, 0.5, 0.1218], ["Au", "4i", 0, 0.5, 0.3746]], "relaxed_in": "r²SCAN", "starting_structure": "a calculated one from the Alexandria database"}, "ground_state": {"method": "r²SCAN", "program": "dft", "energy_above_hull_meV_per_atom": 35, "magnetic_order": "antiferromagnetic"}, "notes_on_the_results": {"notes": ["In 10²¹ V/m², Vzz comes out as +0.03 (asymmetry 0.00) at Ag1 and +0.04 (asymmetry 0.00) at Ag2. That isn't given as a value, since it changes much with the k-points.", "At Au1, a coarser mesh of k-points changes the gradient by 15%.", "At Au2, a coarser mesh of k-points changes the gradient by 16%.", "At Au4, a coarser mesh of k-points changes the gradient by 9%.", "At Au5, a coarser mesh of k-points changes the gradient by 12%.", "By Löwdin's projections in the DFT code, Au2's d orbitals hold 9.79 electrons, and dxy + dx²−y² − (dxz + dyz)/2 − dz² is +0.01, with z along the axis of Vzz; Au4's d orbitals hold 9.72 electrons, and dxy + dx²−y² − (dxz + dyz)/2 − dz² is −0.02, with z along the axis of Vzz; Au5's d orbitals hold 9.79 electrons, and dxy + dx²−y² − (dxz + dyz)/2 − dz² is +0.01, with z along the axis of Vzz. These counts move charge from anions to cations, so they compare only between sites with like neighbours, and to about 0.03 electron. A positive imbalance makes Vzz more positive, but uneven p orbitals, which aren't counted, often outweigh it.", "The gradient at Au1, Au2, Au3, Au4 and Au5 is less sure than the known error says. Those of linear gold(I) were 11 to 38% too small, and those of square-planar gold(III) up to 1.9 mm/s off, most of all where the measured one is near zero.", "At Ti, a coarser mesh of k-points may change the gradient by up to a quarter, or by 0.04 × 10²¹ V/m² where it is small."]}, "run_times": {"this_property": ["r²SCAN single point with electric field gradients (32 atoms, 196 k-points, spin-polarised): 2.6 min on 16 vCPUs (Intel Xeon).", "r²SCAN single point with electric field gradients on a coarser k-mesh as a check (32 atoms, 100 k-points, spin-polarised): 2.2 min on 16 vCPUs (Intel Xeon).", "r²SCAN single point, with its SCF unconverged (32 atoms, 384 k-points, spin-polarised): 29 min on 16 vCPUs (Intel Xeon).", "r²SCAN single point (32 atoms, 384 k-points, spin-polarised): 60 min on 32 vCPUs (Intel Xeon).", "Together these used 41 vCPU-hours."]}}